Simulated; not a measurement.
{"material": "amorphous SiO₂/largely crystalline HfO₂ with an oxide layer of 75% Gd and 25% Ca", "family": "dipole layers between amorphous silica and largely crystalline hafnia", "design": {"dopant": "Gd", "codopant": "Ca", "share": 25}, "added_cations_1e14_per_cm2": {"Ca": 1.81, "Gd": 5.44}, "method": "Learned potentials made this structure. NEP89 quenched the two films, and PET-MAD relaxed them, and then, with every mass set to 25 u, melted the middle of the stack at 5000 K, held it at 3200 K for 4.5 ps, cooled it to 1400 K in 9 ps and then to 100 K, and relaxed it. r²SCAN in VASP at 420 eV (PAW, Γ point, dipole correction) then relaxed it for up to 12 steps, towards 0.12 eV/Å. Atoms tagged 0 stayed where the potentials put them, and those tagged 2 moved as one body. A threshold shift is the vacuum step of a blank, which is the same stack with a layer of HfO₂, less this stack's. The learned potential is poor for open 4f shells, so it melted Y in place of Gd, and only the DFT relaxation tells the two apart. There Gd is trivalent, with its 4f electrons held in the core, so their levels are left out of the gap. Our DFT code has no PAW file of Eu, Gd or Yb with 4f in the core, so VASP calculated these cells. The undoped ones are our DFT code's.", "check_against_measurements": "This method missed its check: for six elements, differences between mean shifts were 0.32 V off, where 0.25 was allowed and predicting no change gives 0.44. That supports a large change's direction, and not its size. The other quantities are unchecked. No measured shift was compared for Ca. Measured with Gd alone, in other stacks: about −0.35 V from a cap of unknown dose, though +0.11 V without the gate's silicon overlayer (Caraveo-Frescas et al., Applied Physics Letters, 2012).", "limits": "There is no silicon channel, gate metal or fixed charge, and the layer was put at the interface by hand. The potentials have no explicit long-range electrostatics. PET-MAD's energies favour large dipoles more than r²SCAN's do, so it probably exaggerates differences between layers. The slab's free faces can set its gap. The melt's height is fixed by an assumed volume for each oxide, which the added thickness mostly repeats.", "note": "This is one small glass. Its step scatters from glass to glass by 0.6 to 1.2 V, depending on the layer, so only the mean of many is a prediction. A state's shares are of its weight inside VASP's PAW spheres, and another division would give other shares.", "zero_of_the_shifts": "The blank only adds HfO₂ to HfO₂, which should shift nothing, yet its vacuum step lies 0.26 ± 0.05 V from that of the stack with no layer, for an unknown cause. So the zero of these shifts is unsure by about that much, and those from the blank were mostly more negative than the measured ones.", "threshold_shift_of_all_cells_V": {"mean": -0.67, "standard_error": 0.079, "cells": 127, "mean_from_the_stack_with_no_layer": -0.409}, "r2SCAN": {"vacuum_step_hafnia_less_silica_eV": -1.054, "slab_gap_eV": 4.351, "highest_filled_state_shares": {"Si": 0.01, "O": 0.98, "Hf": 0.0, "Gd": 0.0, "Ca": 0.01}, "lowest_empty_state_shares": {"Si": 0.0, "O": 0.14, "Hf": 0.85, "Gd": 0.01, "Ca": 0.0}, "threshold_shift_V": -0.562, "largest_force_left_eV_per_angstrom": 0.531, "dopants": {"Ca": {"effective_coordination_number": 5.13, "oxygen_bond_angstrom": 2.363, "share_of_its_oxygens_on_Si": 0.73, "share_of_its_oxygens_on_Hf": 0.27}, "Gd": {"effective_coordination_number": 5.61, "oxygen_bond_angstrom": 2.303, "share_of_its_oxygens_on_Si": 0.42, "share_of_its_oxygens_on_Hf": 0.62}}, "Si_O_Si_bridges": 42, "oxygens_on_one_Si": 12, "O_O_bonds": 0}, "structure_from_the_learned_potentials": {"cell_angstrom": [10.5, 10.5, 29.0], "elements": "Si O Si O O O O O O Si O O O O Si Si O Si O Si O O O O Si O Si Si O O Si O O Si Si Si O O O Si O Si O O O Si Si Si Si O O O O O O O O O O O Si Si O O Si O O Si O O O O Hf O O O O O O O O O O O Hf Hf Hf O Hf O O O O O Hf Hf O O Hf O Hf O O O Hf O O O O Hf Hf O O Hf O O O O Hf Hf O O Hf Hf O O Hf O O Hf O O O Hf Hf O O O Hf O Hf O Hf O Gd O O O Gd Ca O Gd Gd O Gd Gd O O O Ca O O O", "tags": "1110101011001010111000011000011000001001101011011110011011100010000111001111212221121112122211122121222212112221222121112112111221111221122122221111111111111111111", "positions_angstrom": [[3.602, 1.024, 11.184], [0.062, 1.433, 10.485], [1.775, 9.331, 12.313], [9.895, 1.526, 6.163], [5.75, 3.546, 14.474], [2.95, 8.216, 5.441], [2.65, 10.167, 11.249], [3.954, 6.67, 8.866], [8.064, 4.729, 13.633], [1.508, 3.318, 13.994], [7.539, 0.433, 5.394], [5.524, 9.154, 5.366], [0.739, 9.913, 16.245], [8.316, 4.594, 7.806], [0.044, 1.242, 12.128], [4.426, 3.384, 8.689], [5.063, 4.883, 12.357], [6.96, 5.237, 8.623], [4.651, 5.93, 14.836], [0.412, 2.685, 6.706], [1.203, 8.597, 7.352], [1.874, 0.763, 8.33], [1.94, 2.366, 6.29], [6.444, 6.764, 8.254], [5.114, 7.769, 8.627], [10.326, 4.081, 6.141], [7.068, 9.426, 5.836], [8.041, 10.284, 8.436], [0.317, 2.795, 8.335], [4.897, 0.541, 10.278], [4.568, 4.592, 13.907], [9.375, 7.399, 7.386], [2.1, 6.208, 6.935], [9.219, 7.242, 5.769], [4.06, 9.236, 6.096], [2.875, 1.327, 7.14], [1.161, 2.323, 12.693], [3.12, 4.274, 8.36], [8.546, 5.795, 5.444], [7.348, 3.932, 14.857], [6.407, 10.007, 12.213], [1.636, 7.568, 6.162], [5.523, 8.511, 10.003], [5.764, 4.244, 8.336], [7.014, 4.993, 10.301], [5.865, 4.062, 11.194], [8.265, 1.59, 6.272], [6.036, 9.924, 10.658], [0.631, 6.923, 10.641], [4.725, 3.347, 10.29], [7.492, 10.215, 9.922], [0.289, 7.352, 5.236], [3.415, 0.221, 6.097], [0.377, 10.2, 12.527], [1.442, 7.826, 11.761], [9.588, 9.929, 8.1], [6.842, 2.934, 11.779], [4.144, 1.425, 12.651], [9.087, 1.677, 12.625], [7.849, 1.303, 7.85], [10.303, 8.498, 8.15], [2.657, 5.803, 8.41], [1.556, 6.03, 9.613], [7.112, 9.356, 7.468], [8.732, 4.411, 6.263], [4.313, 8.902, 7.647], [8.168, 8.371, 5.235], [1.216, 1.808, 9.396], [2.568, 2.068, 10.321], [10.407, 8.031, 9.687], [4.19, 2.051, 7.786], [7.878, 3.098, 5.77], [4.238, 9.89, 18.112], [4.21, 5.905, 20.082], [0.697, 8.389, 19.798], [2.457, 5.885, 18.086], [0.72, 4.212, 23.764], [5.9, 5.941, 18.049], [4.221, 4.212, 23.764], [0.721, 9.461, 23.765], [9.473, 1.803, 21.755], [5.877, 3.456, 18.134], [5.982, 8.488, 17.692], [7.721, 9.46, 23.764], [9.543, 8.688, 15.864], [4.185, 4.554, 18.557], [5.987, 7.328, 19.572], [4.222, 9.461, 23.765], [2.48, 7.28, 19.587], [5.972, 9.778, 21.945], [5.97, 1.805, 21.755], [9.472, 9.778, 21.944], [7.726, 8.374, 19.734], [9.535, 8.512, 17.842], [0.752, 4.589, 18.481], [2.471, 8.31, 23.335], [4.218, 7.02, 23.702], [8.451, 10.327, 15.833], [9.472, 3.061, 23.337], [4.204, 3.189, 20.006], [4.222, 5.646, 22.234], [7.724, 4.211, 23.765], [7.724, 7.019, 23.705], [4.223, 1.771, 23.712], [9.442, 7.248, 19.602], [2.471, 4.53, 21.946], [4.22, 0.669, 20.075], [4.25, 8.424, 19.652], [9.472, 4.525, 21.942], [5.972, 3.06, 23.338], [9.472, 8.31, 23.336], [7.727, 0.704, 20.061], [0.722, 7.019, 23.709], [4.223, 0.399, 22.239], [2.466, 7.056, 21.751], [9.656, 0.704, 18.109], [0.722, 1.77, 23.71], [7.797, 3.168, 19.722], [7.714, 4.59, 18.303], [0.824, 9.889, 18.388], [2.473, 1.808, 21.757], [2.408, 8.552, 17.925], [9.489, 2.019, 19.648], [2.472, 3.062, 23.339], [0.75, 0.646, 20.099], [5.832, 0.692, 18.075], [2.506, 1.983, 19.66], [5.973, 4.528, 21.947], [5.972, 7.054, 21.753], [5.945, 1.995, 19.629], [7.674, 5.854, 20.004], [2.501, 3.412, 18.111], [9.603, 3.301, 17.796], [7.723, 0.396, 22.237], [0.721, 5.648, 22.235], [0.436, 7.536, 14.938], [0.491, 4.536, 14.026], [7.722, 1.769, 23.707], [0.723, 0.398, 22.238], [0.75, 5.869, 20.079], [7.724, 5.645, 22.235], [9.475, 7.053, 21.753], [5.972, 8.311, 23.335], [2.473, 9.782, 21.948], [2.352, 8.34, 15.668], [2.512, 9.319, 13.74], [7.974, 2.462, 15.077], [10.09, 6.008, 11.489], [6.279, 6.873, 16.024], [8.908, 3.87, 11.592], [3.971, 9.793, 16.111], [6.914, 1.334, 13.18], [9.8, 1.64, 16.071], [1.307, 2.276, 15.233], [9.725, 6.2, 13.732], [7.664, 9.977, 18.174], [7.401, 4.867, 16.193], [8.172, 7.422, 15.088], [2.487, 0.612, 18.169], [3.18, 0.859, 14.646], [0.694, 3.181, 19.894], [3.103, 3.829, 13.977], [9.505, 5.803, 18.163]]}, "structure_after_r2SCAN": {"cell_angstrom": [10.5, 10.5, 29.0], "elements": "Si O Si O O O O O O Si O O O O Si Si O Si O Si O O O O Si O Si Si O O Si O O Si Si Si O O O Si O Si O O O Si Si Si Si O O O O O O O O O O O Si Si O O Si O O Si O O O O Hf O O O O O O O O O O O Hf Hf Hf O Hf O O O O O Hf Hf O O Hf O Hf O O O Hf O O O O Hf Hf O O Hf O O O O Hf Hf O O Hf Hf O O Hf O O Hf O O O Hf Hf O O O Hf O Hf O Hf O Gd O O O Gd Ca O Gd Gd O Gd Gd O O O Ca O O O", "tags": "1110101011001010111000011000011000001001101011011110011011100010000111001111212221121112122211122121222212112221222121112112111221111221122122221111111111111111111", "positions_angstrom": [[3.57, 1.086, 11.109], [0.087, 1.358, 10.435], [1.873, 9.326, 12.134], [9.895, 1.526, 6.163], [5.63, 4.13, 14.417], [2.95, 8.216, 5.441], [2.569, 10.25, 11.017], [3.954, 6.67, 8.866], [7.919, 4.921, 13.085], [1.658, 3.501, 13.737], [7.539, 0.433, 5.394], [5.524, 9.154, 5.366], [1.05, 10.373, 15.479], [8.316, 4.594, 7.806], [0.209, 1.283, 12.066], [4.426, 3.384, 8.689], [5.151, 5.02, 12.064], [6.97, 5.223, 8.61], [4.556, 6.477, 14.303], [0.412, 2.685, 6.706], [1.203, 8.597, 7.352], [1.874, 0.763, 8.33], [1.94, 2.366, 6.29], [6.446, 6.756, 8.279], [5.113, 7.767, 8.633], [10.326, 4.081, 6.141], [7.068, 9.426, 5.836], [8.041, 10.284, 8.436], [0.317, 2.795, 8.335], [4.905, 0.552, 10.302], [4.529, 5.013, 13.567], [9.375, 7.399, 7.386], [2.1, 6.208, 6.935], [9.219, 7.242, 5.769], [4.06, 9.236, 6.096], [2.875, 1.327, 7.14], [1.221, 2.507, 12.465], [3.12, 4.274, 8.36], [8.546, 5.795, 5.444], [7.277, 4.287, 14.43], [6.386, 9.921, 12.23], [1.636, 7.568, 6.162], [5.516, 8.519, 9.999], [5.764, 4.244, 8.336], [7.124, 4.863, 10.238], [5.976, 3.964, 11.145], [8.265, 1.59, 6.272], [6.03, 9.924, 10.669], [0.632, 6.904, 10.587], [4.812, 3.241, 10.264], [7.487, 10.232, 9.927], [0.289, 7.352, 5.236], [3.415, 0.221, 6.097], [0.506, 10.241, 12.584], [1.497, 7.845, 11.601], [9.588, 9.929, 8.1], [6.864, 2.816, 11.832], [3.914, 1.485, 12.609], [9.308, 1.744, 12.692], [7.849, 1.303, 7.85], [10.303, 8.498, 8.15], [2.657, 5.803, 8.41], [1.536, 6.01, 9.568], [7.112, 9.356, 7.468], [8.732, 4.411, 6.263], [4.313, 8.902, 7.647], [8.168, 8.371, 5.235], [1.226, 1.819, 9.362], [2.583, 2.164, 10.223], [10.357, 8.006, 9.673], [4.19, 2.051, 7.786], [7.878, 3.098, 5.77], [4.625, 10.117, 17.432], [4.522, 6.2, 19.265], [1.042, 8.745, 19.005], [2.804, 6.296, 17.168], [1.089, 4.53, 22.922], [6.144, 6.366, 17.233], [4.591, 4.531, 22.922], [1.09, 9.78, 22.922], [9.842, 2.121, 20.913], [6.288, 3.859, 17.353], [6.403, 8.886, 17.114], [8.091, 9.779, 22.922], [9.983, 9.177, 15.015], [4.573, 4.908, 17.719], [6.382, 7.649, 18.802], [4.592, 9.779, 22.922], [2.812, 7.599, 18.798], [6.342, 10.096, 21.102], [6.339, 2.123, 20.913], [9.842, 10.096, 21.102], [8.146, 8.696, 18.964], [9.939, 8.932, 17.004], [1.111, 4.929, 17.661], [2.84, 8.629, 22.493], [4.588, 7.339, 22.86], [8.626, 10.747, 15.084], [9.842, 3.38, 22.495], [4.584, 3.492, 19.137], [4.591, 5.964, 21.392], [8.093, 4.53, 22.923], [8.093, 7.338, 22.863], [4.592, 2.089, 22.869], [9.833, 7.642, 18.781], [2.841, 4.848, 21.104], [4.569, 0.974, 19.269], [4.598, 8.714, 18.92], [9.842, 4.844, 21.1], [6.341, 3.379, 22.496], [9.842, 8.628, 22.494], [8.084, 1.064, 19.263], [1.091, 7.338, 22.866], [4.592, 0.717, 21.397], [2.835, 7.375, 20.909], [10.019, 1.126, 17.334], [1.092, 2.089, 22.868], [8.142, 3.511, 18.943], [8.099, 4.969, 17.533], [1.177, 10.258, 17.557], [2.843, 2.127, 20.914], [2.737, 8.916, 17.213], [9.842, 2.411, 18.86], [2.841, 3.381, 22.497], [1.174, 0.984, 19.25], [6.129, 1.038, 17.256], [2.894, 2.308, 18.803], [6.342, 4.847, 21.104], [6.342, 7.372, 20.91], [6.312, 2.351, 18.797], [8.005, 6.192, 19.187], [2.869, 3.805, 17.332], [9.89, 3.736, 17.075], [8.092, 0.714, 21.395], [1.091, 5.966, 21.393], [0.69, 7.576, 14.601], [0.318, 4.379, 14.061], [8.091, 2.088, 22.864], [1.093, 0.716, 21.396], [1.167, 6.197, 19.247], [8.093, 5.963, 21.393], [9.844, 7.372, 20.911], [6.341, 8.629, 22.492], [2.842, 10.1, 21.105], [2.843, 7.863, 15.17], [2.765, 9.201, 13.433], [7.869, 2.843, 14.816], [10.164, 5.953, 11.453], [6.389, 7.61, 15.291], [8.971, 3.848, 11.391], [4.551, 9.468, 15.471], [7.234, 1.136, 13.307], [9.996, 2.173, 15.339], [1.724, 2.481, 14.967], [9.664, 6.222, 13.674], [8.065, 10.356, 17.406], [7.794, 5.426, 15.501], [8.371, 8.03, 14.443], [2.94, 0.94, 17.256], [3.071, 0.703, 14.568], [1.07, 3.513, 19.055], [3.011, 4.403, 13.551], [9.888, 6.196, 17.375]]}, "run_times": ["melt and quench of 2 cells with the learned potential PET-MAD, 64 runs (163 atoms): 2,271 to 5,568 s each on 4 vCPUs (AMD EPYC, Intel Xeon).", "r²SCAN relaxation in VASP, 127 runs (163 atoms): 936 to 10,244 s each on 16 vCPUs (AMD EPYC, Intel Xeon).", "HSE06 single point in VASP, 4 runs (163 atoms): 1,462 to 2,427 s each on 16 vCPUs (AMD EPYC, Intel Xeon)."]}